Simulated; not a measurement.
{"formula": "BeSe", "space_group": "P6_3mc", "property": "infrared spectrum", "method": {"name": "r²SCAN, from the harmonic vibrations at Γ and the Born charges", "program": "dft", "known_error": "In our tests of r²SCAN on 200 measured infrared and Raman lines of 41 crystals, half of the frequencies were within 1.6% and nine in ten within 7%, soft ones worst, but no intensity was compared with a measurement."}, "notes": ["By symmetry, the optical modes are 2E2, seen in Raman spectra alone; A1 + E1, seen in both Raman and infrared spectra; and 2B1, seen in neither.", "Only a few kinds of bond are examined in naming a mode's motion, so it may also stretch others.", "The lines are at their harmonic, transverse frequencies. Stability away from Γ wasn't calculated. Intensities are areas, averaged over directions and for a mole of the formula as it's written. A relative one has the largest as 100, and is null where symmetry forbids the line. Brackets give the direction of the field that is absorbed. Only the main shares of the kinetic energy are given.", "The remaining notes are on the crystal's structure and ground state.", "The gap in r²SCAN is typically 20 to 30% too narrow, by our tests."], "values": {"infrared_active_lines": 2, "strongest_line_cm-1": 498, "its_intensity_km_per_mol": 588, "total_intensity_km_per_mol": 922, "highest_polar_longitudinal_frequency_cm-1": 573, "lines": [{"frequency_cm-1": 102, "symmetry": "E2", "relative_intensity": null, "raman_active": true, "kinetic_energy": "Se 92%"}, {"frequency_cm-1": 225, "symmetry": "B1", "relative_intensity": null, "raman_active": false, "kinetic_energy": "Se 100%"}, {"frequency_cm-1": 472, "symmetry": "E2", "relative_intensity": null, "raman_active": true, "kinetic_energy": "Be 92%", "motion": "stretches Be–Se"}, {"frequency_cm-1": 492, "symmetry": "A1 (∥ c)", "relative_intensity": 57, "raman_active": true, "kinetic_energy": "Be 90%", "motion": "stretches Be–Se"}, {"frequency_cm-1": 498, "symmetry": "E1 (⊥ c)", "relative_intensity": 100, "raman_active": true, "kinetic_energy": "Be 90%", "motion": "stretches Be–Se"}, {"frequency_cm-1": 561, "symmetry": "B1", "relative_intensity": null, "raman_active": false, "kinetic_energy": "Be 100%", "motion": "stretches Be–Se"}]}, "structure": {"cell": {"a": 3.64, "c": 6.004}, "sites": [["Be", "2b", "1/3", "2/3", 0], ["Se", "2b", "1/3", "2/3", 0.3738]], "relaxed_in": "r²SCAN", "starting_structure": "a calculated one from the Alexandria database"}, "ground_state": {"method": "r²SCAN", "program": "dft", "energy_above_hull_meV_per_atom": 7, "magnetic_order": "none"}, "notes_on_the_results": {"notes": ["The Born charges, as means over directions and each element's atoms, are 1.60 for Be and −1.60 for Se.", "The remaining notes are on the crystal's structure and ground state.", "The crystal lies 7 meV per atom above another structure of this formula, one from the Materials Project in space group F-43m."]}, "run_times": {"this_property": ["r²SCAN DFPT Γ-point phonons, permittivity and Born charges with their ground state (4 atoms, 196 k-points, further k-points of its own for the field's response): 19 s on 4 vCPUs (AMD EPYC)."]}}